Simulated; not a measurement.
{"formula": "CeRh", "space_group": "Cmcm", "property": "phonon-limited electrical resistivity", "method": {"name": "An attempt at harmonic phonons and their coupling to each spin's electrons by linear response in PBEsol, without spin–orbit coupling", "program": "dft", "known_error": "It leaves out magnons and disorder of the spins, and in our tests it gave 0.24 to 0.79 times the measured resistivities of seven magnets that are ordered at 300 K, and Fe's current a polarisation of 21%, against 77% measured in a film (arXiv:2412.20531), but no crystal in those tests has f electrons among its bands."}, "notes": ["It's in PBEsol since we don't run r²SCAN's linear response on magnets.", "The remaining notes are on the crystal's structure and ground state.", "r²SCAN leaves the 4f electron of trivalent Ce at the Fermi level, which can make an insulator a metal. A partly filled 4f shell has several states in r²SCAN, and a calculation can end in one that is up to 0.1 eV per atom above the lowest."], "caution": "The crystal's structure or ground state is in some doubt; see the notes after the results.", "values": {"resistivity_300K_microohm_cm": null}, "structure": {"cell": {"a": 3.818, "b": 11.509, "c": 3.941}, "sites": [["Ce", "4c", 0, 0.1368, 0.25], ["Rh", "4c", 0, 0.4035, 0.25]], "relaxed_in": "r²SCAN", "starting_structure": "a calculated one from the Materials Project"}, "ground_state": {"method": "r²SCAN", "program": "dft", "energy_above_hull_meV_per_atom": 0, "magnetic_order": "ferromagnetic", "kind_of_order_is_decided_in_this_method": false}, "notes_on_the_results": {"notes": ["No value is given. PBEsol loses its moments, so the response would be of another state than the ground state's. Either state may be the real one. PBEsol treats the f electrons of Ce as ordinary band electrons, which is wrong where they are nearly localised.", "The remaining notes are on the crystal's structure and ground state.", "The magnetic order is undecided, since the lowest states are too close to rank with confidence. DFT often gives a metal weak moments that the real one lacks, so this one's may not be real."]}, "run_times": {"this_property": ["PBEsol single point (4 atoms, 120 k-points, spin-polarised): 8 s on 4 vCPUs (Intel Xeon).", "PBEsol relaxation (4 atoms, 480 k-points, 6 steps): 14 s on 4 vCPUs (Intel Xeon).", "PBEsol relaxation, 2 runs (4 atoms, 2,700 k-points): 9 s (5 steps) and 24 s (spin-polarised, 2 steps) on 16 vCPUs.", "Together these used 10 vCPU-minutes."]}}